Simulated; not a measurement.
{"formula": "GeSi", "space_group": "F-43m", "property": "a dopant's or impurity's charge states, levels and formation energy", "of": {"defect": "Nb on Si's site"}, "series": ["Guests on Si's site in GeSi (F-43m)", "Nb on Si's site in different crystals"], "results": {"r²SCAN": {"method": {"name": "r²SCAN supercell at one k-point, searched from several starting structures in PBEsol, corrected for its size, and set against HSE06's band edges, with the energies of the states that are stable or nearly so from a larger supercell of 128 atoms at four k-points", "program": "VASP 6.6.1 for the supercells and the alignment of the band edges, and our DFT code for the host's permittivities, gap in HSE06 and competing phases, with our own scripts for the search, the relaxations and the size correction", "known_error": "As it's run here, against 33 measured levels of 4d and 5d metals on a site (21 in Si or Ge), this method was 0.18 eV off on average, or 14% of the gap (35% at worst), and mostly too high, where guessing mid-gap is 26% off. Any that it didn't find in the gap (5) count as at its edge. That passed our mark. The tests of the method as it's run here weren't blind: the calculation, and our rules for which values count, were refined after results on those cases had been seen, though nothing was fitted to them. Formation energies were checked only for 8 interstitial 3d metals in Si, and were 0.43 eV (16%) from measured ones on average, and mostly too low.", "formation_energies": "They are VASP's, all lowered by 0.02 eV, which is our DFT code's difference from it on single points at a charge of −1, each with its own elements. That is because VASP's PAW files here are lighter."}, "values": {"host_band_gap_in_HSE06_eV": 1.09, "stable_charges": [1, 0, -1], "transition_levels": [{"charges": "+1/0", "above_valence_band_eV": 0.17, "below_conduction_band_eV": 0.92}, {"charges": "0/-1", "above_valence_band_eV": 0.44, "below_conduction_band_eV": 0.66}], "formation_energy_with_fermi_level_at_valence_band_top_eV": {"+1": 4.31, "0": 4.48, "-1": 4.92}, "formation_energy_with_fermi_level_in_mid_gap_eV": 4.37, "growth_for_these_energies": {"favours_the_defect": "most", "chemical_potentials_from_elements_at_0_K_eV": {"Nb": -1.6, "Si": 0.0}, "in_equilibrium_with": ["the phases into which the crystal would decompose, in its place", "elemental Si", "solid NbSi₂ from the Materials Project"]}, "unpaired_electrons": {"+1": 0, "0": 1, "-1": 2}}, "second_code": {"method": "Our DFT code repeated the stable states in r²SCAN as single points on VASP's structures and spins, with its own PAW files and its own energies of the elements. It then searched each for a lower electronic state, with the spin free and the atoms held. The structures, the band edges, any change in a larger supercell and any hydrogen-like estimate are taken from the first calculation, so those aren't checked.", "levels_above_valence_band": {"(+1/0)": {"VASP_eV": 0.17, "dft_eV": 0.15, "difference_as_percent_of_the_gap": -2.0}, "(0/−1)": {"VASP_eV": 0.44, "dft_eV": 0.42, "difference_as_percent_of_the_gap": -1.4}}, "formation_energy_from_the_elements_in_mid_gap": {"VASP_eV": 2.79, "dft_eV": 2.77, "difference_as_percent": -0.8}, "search_by_charge": {"+1": "It found no state more than 0.05 eV lower.", "0": "It found no state more than 0.05 eV lower.", "−1": "It found no state more than 0.05 eV lower."}}, "g0w0": {"method": "Our DFT code ran G₀W₀ from r²SCAN, without spin–orbit coupling, on the host's own cell, with a k-mesh of 4×4×4, and on the defect's closed shells, with the supercell's 54 sites and one k-point. A closed shell's quasiparticle gives the level with the atoms held, and our own code corrects that for the cell's size, taking its charge as a point. VASP's energy of the relaxation that follows is added where an electron leaves, and subtracted where one arrives. A level that takes several electrons at once is the mean of its steps. These levels weren't converged in the cell's size or checked against measurements, and a d or f level can depend strongly on the functional from which G₀W₀ starts.", "host's_gap_eV": 1.18, "levels": {"(+1/0)": {"r²SCAN's_level_as_percent_of_HSE06's_gap": 16, "G₀W₀'s_level_above_its_valence_band_eV": 0.27, "as_percent_of_its_gap": 23, "steps": [{"from_charge": 1, "to_charge": 0, "G₀W₀'s_level_with_the_atoms_held_eV": 0.64, "r²SCAN's_relaxation_energy_eV": 0.27, "change_in_a_larger_supercell_eV": -0.11}]}}}}, "HSE06": {"method": {"name": "HSE06 supercell at one k-point, with the atoms relaxed from where r²SCAN left them after a search in PBEsol, and also from where the other hybrid did, and corrected for its size, with r²SCAN's changes of energy in a larger supercell of 128 atoms at four k-points", "program": "Our DFT code, after the semilocal runs in VASP 6.6.1, with our own scripts for the search, the relaxations and the size correction", "known_error": "As it's run here, against 33 measured levels of 4d and 5d metals on a site (21 in Si or Ge), this method was 0.12 eV off on average, or 10% of the gap (32% at worst), and mostly too high, where guessing mid-gap is 26% off. Any that it didn't find in the gap (6) count as at its edge. That passed our mark. The tests of the method as it's run here weren't blind: the calculation, and our rules for which values count, were refined after results on those cases had been seen, though nothing was fitted to them."}, "values": {"host_band_gap_eV": 1.09, "stable_charges": [1, 0, -1], "transition_levels": [{"charges": "+1/0", "above_valence_band_eV": 0.1, "below_conduction_band_eV": 1.0}, {"charges": "0/-1", "above_valence_band_eV": 0.44, "below_conduction_band_eV": 0.65}], "capture_of_a_carrier": {"check_of_the_relaxation_energy": {"method": "r²SCAN in VASP, on its own structures, corrected for each cell's size", "in_the_first_supercell_at_one_k_point_eV": 0.25, "in_128_atoms_with_four_k_points_eV": 0.05, "note": "With those four the defect's level is a partly filled band, which can hide a real Jahn–Teller distortion, so that cell's value may itself be too low."}, "doubt": "In r²SCAN a larger supercell with four k-points makes the relaxation energy 80% lower. With those four the defect's level is a partly filled band, which can hide a real Jahn–Teller distortion, so that cell's value may itself be too low. Neither cell's value is known to be right. This capture's own is the first cell's, so it and the distance, Huang–Rhys factor, barrier and emission that go with it can't be trusted. The zero-phonon line doesn't depend on it.", "charge_before": 0, "captures": "electron", "zero_phonon_line_eV": 0.65, "relaxation_energy_eV": 0.09, "mean_phonon_energy_meV": 34, "huang_rhys_factor": null, "classical_barrier_to_nonradiative_capture_eV": null, "emission_peak_if_radiative_eV": null, "emission_width_at_300_K_eV": null}}}, "DD-RSH-CAM": {"method": {"name": "DD-RSH-CAM supercell at one k-point, with the atoms relaxed from where r²SCAN left them after a search in PBEsol, and also from where the other hybrid did, and corrected for its size, with r²SCAN's changes of energy in a larger supercell of 128 atoms at four k-points", "program": "Our DFT code, after the semilocal runs in VASP 6.6.1, with our own scripts for the search, the relaxations and the size correction", "known_error": "As it's run here, against 31 measured levels of 4d and 5d metals on a site (21 in Si or Ge), this method was 0.17 eV off on average, or 13% of the gap (32% at worst), and mostly too high, where guessing mid-gap is 25% off. Any that it didn't find in the gap (6) count as at its edge. That passed our mark. It gave no value for 2 more. The tests of the method as it's run here weren't blind: the calculation, and our rules for which values count, were refined after results on those cases had been seen, though nothing was fitted to them."}, "values": {"host_band_gap_eV": 1.01, "stable_charges": [1, 0, -1], "transition_levels": [{"charges": "+1/0", "above_valence_band_eV": 0.18, "below_conduction_band_eV": 0.82}, {"charges": "0/-1", "above_valence_band_eV": 0.38, "below_conduction_band_eV": 0.63}]}}}, "formation_energy_from_the_elements_in_mid_gap": {"about": "The guest comes from its element at 0 K, and any atom that it replaces returns to its own, so no compound limits their chemical potentials. The Fermi level is in the middle of HSE06's gap, and each method has its own lowest charge there. The elements have r²SCAN's structures and magnetic orders in each method, but for weak moments and moves worth under 0.05 eV, and any change that r²SCAN found in a larger supercell is added in each. Unless it's noted otherwise, the r²SCAN and rev-vdW-DF2 values are VASP's, shifted by our DFT code's difference from it on single points in r²SCAN. The HSE06 value comes from the same code and supercells as its levels, with no dispersion forces. The rev-vdW-DF2 value comes from single points in VASP on r²SCAN's structures and spins, at each charge within 0.5 eV of the lowest in r²SCAN. HSE06's and rev-vdW-DF2's formation energies haven't been checked against measurements. The charge in mid-gap is −1 in r²SCAN, −1 in HSE06, 0 in rev-vdW-DF2. HSE06's value rests on elemental Nb, and a hybrid is poorly suited to a metal with partly filled d bands.", "r²SCAN": {"program": "VASP, shifted towards our DFT code", "charge": -1, "energy_eV": 2.77}, "HSE06": {"program": "our DFT code", "charge": -1, "energy_eV": 2.91, "by_charge_with_fermi_level_at_valence_band_top_eV": {"+1": 2.92, "0": 3.01, "−1": 3.46}}, "rev-vdW-DF2": {"program": "VASP, shifted towards our DFT code", "charge": 0, "energy_eV": 3.14}, "agreement": {"on_the_sign": "they agree", "spread_eV": 0.37, "spread_as_percent_of_the_mean_size": 13}}, "explaining_quantities": {"about": "These are for the first supercell, and the charges that came out stable, except those whose energy is only an estimate. Each functional relaxes from the last one's structure, and stops once it's predicted to gain under 8 meV more (16 in r²SCAN, after its first step), so distances may be a few hundredths of an Å off its own minimum, or still the last one's. One k-point can split bonds that should be equal, by as much as 6% for a soft centre in a narrow gap, and so a splitting of that size doesn't show a real distortion. A guest's move off its site may be false too. Orbitals are Kohn–Sham ones at the supercell's one k-point, which misses the band edges, and count from that functional's own valence-band top with no correction for the cell's charge, so they aren't transition levels. The nearest atoms needn't all be bonded.", "host_band_edges_on_r²SCAN's_structure_with_the_mean_potentials_aligned": {"HSE06": {"valence_band_top_eV": -0.21, "conduction_band_bottom_eV": 0.89}}, "host_static_permittivity_in_r²SCAN_principal_values": [13.0, 13.0, 13.0], "HSE06": {"moments_and_shares": "Hirshfeld's and Voronoi's, in our DFT code", "nearest_atoms_of_the_replaced_atom_Å": {"Ge": [2.4, 2.4, 2.41, 2.4]}, "by_charge": {"+1": {"nearest_atoms_Å": {"Ge": [2.49, 2.49, 2.49, 2.84]}, "guest_off_its_site_Å": 0.91, "largest_move_of_a_host_atom_Å": 0.48, "the_cell's_moment_μB": 0, "highest_filled_orbital": {"eV": -0.37, "percent_on_the_guest": 6}, "lowest_empty_orbital": {"eV": 0.99, "percent_on_the_guest": 44}}, "0": {"nearest_atoms_Å": {"Ge": [2.52, 2.52, 2.55, 2.56]}, "guest_off_its_site_Å": 0.19, "largest_move_of_a_host_atom_Å": 0.24, "the_cell's_moment_μB": 1, "moment_on_the_guest_μB": 0.84, "highest_filled_orbital": {"eV": -0.36, "percent_on_the_guest": 8}, "lowest_empty_orbital": {"eV": 1.0, "percent_on_the_guest": 56}}, "-1": {"nearest_atoms_Å": {"Ge": [2.49, 2.49, 2.52, 2.53]}, "largest_move_of_a_host_atom_Å": 0.16, "the_cell's_moment_μB": 2, "moment_on_the_guest_μB": 1.51, "highest_filled_orbital": {"eV": 0.04, "percent_on_the_guest": 58}, "lowest_empty_orbital": {"eV": 1.58, "percent_on_the_guest": 7}}}}, "DD-RSH-CAM": {"moments_and_shares": "Hirshfeld's and Voronoi's, in our DFT code", "nearest_atoms_of_the_replaced_atom_Å": {"Ge": [2.4, 2.4, 2.41, 2.4]}, "by_charge": {"+1": {"nearest_atoms_Å": {"Ge": [2.49, 2.5, 2.5, 2.83]}, "guest_off_its_site_Å": 0.95, "largest_move_of_a_host_atom_Å": 0.52, "the_cell's_moment_μB": 0, "highest_filled_orbital": {"eV": -0.34, "percent_on_the_guest": 6}, "lowest_empty_orbital": {"eV": 0.94, "percent_on_the_guest": 42}}, "0": {"nearest_atoms_Å": {"Ge": [2.49, 2.5, 2.52, 2.58]}, "guest_off_its_site_Å": 0.37, "largest_move_of_a_host_atom_Å": 0.27, "the_cell's_moment_μB": 1, "moment_on_the_guest_μB": 0.85, "highest_filled_orbital": {"eV": -0.32, "percent_on_the_guest": 9}, "lowest_empty_orbital": {"eV": 0.99, "percent_on_the_guest": 54}}, "-1": {"nearest_atoms_Å": {"Ge": [2.49, 2.49, 2.52, 2.53]}, "largest_move_of_a_host_atom_Å": 0.17, "the_cell's_moment_μB": 2, "moment_on_the_guest_μB": 1.52, "highest_filled_orbital": {"eV": -0.03, "percent_on_the_guest": 57}, "lowest_empty_orbital": {"eV": 1.49, "percent_on_the_guest": 2}}}}}, "structure": {"host": {"relaxed_in": "r²SCAN", "relaxed_by": "our DFT code", "cell": {"a": 5.547}, "sites": [["Ge", "4a", 0, 0, 0], ["Si", "4c", 0.25, 0.25, 0.25]], "starting_structure": "a calculated one from the Materials Project"}, "defect_in_r²SCAN": {"supercell_vectors_Å": [[-8.32, 0.0, 8.32], [0.0, 8.32, 8.32], [-8.32, 8.32, 0.0]], "the_16_nearest_atoms_from_the_guest_by_charge_Å": {"+1": [["Ge", 2.16, 0.84, -0.92], ["Ge", -0.86, -2.18, -0.86], ["Ge", -0.93, 0.84, 2.16], ["Ge", 1.6, -1.73, 1.6], ["Si", -2.26, 2.16, 0.54], ["Si", 0.55, 2.16, -2.26], ["Si", -2.26, -0.65, -2.25], ["Ge", -0.84, 3.53, -0.84], ["Ge", -0.85, 0.75, -3.63], ["Ge", -3.63, 0.75, -0.85], ["Si", 0.55, 2.23, 3.38], ["Si", 3.37, 2.23, 0.56], ["Si", 3.36, -0.65, -2.32], ["Si", -2.32, -0.65, 3.36], ["Si", 0.55, -3.43, -2.29], ["Si", -2.3, -3.43, 0.55]], "0": [["Ge", 1.76, 1.24, -1.28], ["Ge", -1.24, -1.84, -1.18], ["Ge", -1.34, 1.24, 1.73], ["Ge", 1.42, -1.6, 1.51], ["Si", 0.17, 2.55, -2.54], ["Si", -2.6, -0.29, -2.51], ["Si", -2.68, 2.59, 0.26], ["Si", 2.99, 2.56, 0.26], ["Si", 0.16, 2.54, 3.03], ["Si", 2.98, -0.29, -2.6], ["Si", -2.63, -0.27, 3.01], ["Si", 0.17, -3.1, -2.59], ["Si", -2.64, -3.08, 0.26], ["Si", 2.89, -0.28, 2.97], ["Si", 2.88, -2.99, 0.21], ["Ge", -1.21, 1.11, -3.89]], "-1": [["Ge", -1.47, 1.37, 1.49], ["Ge", 1.5, 1.37, -1.47], ["Ge", -1.41, -1.56, -1.41], ["Ge", 1.42, -1.55, 1.42], ["Si", 0.02, 2.68, -2.79], ["Si", -2.79, 2.68, 0.01], ["Si", 0.01, 2.68, 2.81], ["Si", 2.81, 2.68, 0.01], ["Si", -2.77, -0.16, -2.77], ["Si", -2.77, -0.12, 2.79], ["Si", 2.8, -0.12, -2.78], ["Si", 2.79, -0.16, 2.79], ["Si", 0.0, -2.89, -2.77], ["Si", -2.77, -2.89, 0.0], ["Si", 2.78, -2.89, 0.02], ["Si", 0.03, -2.89, 2.78]]}}}, "notes": {"on all the methods": ["Charges from +1 to −1 were calculated, in a supercell of 54 atoms whose images lie 11.8 Å apart. There, at one mean-value k-point, away from Γ, VASP relaxed 42 defect structures with PBEsol, and then, with r²SCAN, the best at each charge that the defect held. A relaxation stops, often at its first step in the second functional, once it is predicted to gain under 4 meV more in the first or 8 meV in the second (16 after its first step), and that gain is counted. One that runs out of steps may have up to 50 meV left. The size correction (after Kumagai and Oba) uses a static permittivity of 13.0. Of the structures in PBEsol, 28 began from random distortions, at charges of +1, 0 and −1. Where PBEsol left other forms near the best there, the lowest few were relaxed in r²SCAN too. Next, two in PBEsol began from the best structure of a nearby charge. Of the forms from PBEsol, the best with the guest on its site was also relaxed in r²SCAN, however high it lay, at 0. That stage lowered the first supercell's own state by 0.07 eV at 0. Since the first supercell's size can decide between close structures, one more of them, at a charge of 0, was relaxed in r²SCAN in a larger one too. No clearly lower state came of that.", "Only the nearest neighbours are listed, so longer bonds may be left out.", "Every value leaves out spin–orbit coupling, which in r²SCAN narrows the host's gap by 0.06 eV (7%).", "The host was relaxed with its symmetry kept. On a coarser k-mesh that both codes took, VASP's gap with the supercell's PAW files differs from our DFT code's in HSE06 by +0.009 eV (+0.9%), and in DD-RSH-CAM by +0.058 eV (+5.8%). The conduction-band bottom is set by our DFT code's gap, so depths below it from VASP's cells would change by as much against VASP's own.", "DD-RSH-CAM's share of exact exchange comes from the electronic permittivity in r²SCAN, and wasn't made self-consistent. Fitted to the screening in the random-phase approximation on r²SCAN's bands, its inverse range is 1.22 Å⁻¹.", "The search can still miss a lower structure. In 91 settled defects of a random sample, twelve further random starting structures at each charge that they held lowered the least energy at some Fermi level by over 0.1 eV in 11, in r²SCAN's first supercell. The median of those falls was 0.4 eV (17% of the gap), and the largest 1.9 eV. Counting unstable charges too, 27 of 424 states fell by over 0.1 eV. This record's values include no such further random structures.", "At a charge of 0, the search's last stage replaced its earlier state, for a gain of under 0.5 eV. That earlier state could still be the lower in a larger supercell or a hybrid.", "To scale any error here, 0.1 eV is 9.1% of this crystal's gap in HSE06. The tests and other runs of ours that the methods' notes cite mostly used earlier builds of the programs."], "on r²SCAN": ["Aligned by the mean electrostatic potential, HSE06's valence-band top lies 0.21 eV below r²SCAN's, and its conduction-band bottom 0.11 eV above r²SCAN's, whose gap is 0.78 eV with the supercell's settings. Unless it is said below, a deep level stays put while those edges move, so its depth changes by that edge's shift.", "With r²SCAN, VASP also relaxed the states that are stable or nearly so in a larger supercell, of 128 atoms whose images lie 15.7 Å apart, and corrected them likewise. That changed their energies by +0.28 eV at +1, +0.17 eV at 0 and −0.01 eV at −1. In that cell they and the perfect crystal were last relaxed with four k-points in place of one, which by itself changed their energies by up to 0.16 eV. The results include those changes, while the structures and the relaxation that follows a capture are the first cell's. Any other charge takes the change of the nearest one that was repeated. Counting from the valence-band top, the first cell alone gave (+1/0) at 0.28 eV; (0/−1) at 0.62 eV. A still larger cell might move (+1/0) and (0/−1) by up to as much again, either way.", "These energies put the crystal 14 meV per atom above its competing phases of other formulas, which is within the functional's error, so it is taken as level with them, which narrows the chemical potentials' range or fixes them.", "At a charge of 0 the defect can capture an electron from the conduction-band bottom, which frees 0.66 eV. The atoms then move, by 4.1 amu^½ Å in mass-weighted distance, and give 0.25 eV to phonons. By the forces that set off that motion, the phonons' mean energy is 25 meV. Any error in HSE06's gap passes into these energies. This isn't the light of a transition within Nb's own d or f shells, which wasn't calculated. In our tests of an earlier version of this method in GaN, emission peaks were 0.15 to 0.9 eV too low, or 4 to 26% of its gap. In r²SCAN a larger supercell with four k-points makes the relaxation energy 80% lower. With those four the defect's level is a partly filled band, which can hide a real Jahn–Teller distortion, so that cell's value may itself be too low. Neither cell's value is known to be right. This capture's own is the first cell's, so it and the distance, Huang–Rhys factor, barrier and emission that go with it can't be trusted. The zero-phonon line doesn't depend on it.", "Where Nb has a partly filled d or f shell, its levels are less sure, since r²SCAN misplaces such a shell.", "The level (+1/0) lies inside r²SCAN's own valence band, and would leave the gap if it moved with that edge to HSE06's.", "The chemical potentials rest on energies at 0 K in r²SCAN, by our DFT code, of the elements, the host and any competing phases, each relaxed within its symmetry and searched for lower magnetic states in small cells. Those phases were picked from lists of known and predicted crystals by earlier calculations and learned potentials' estimates, so one may have been missed. Unmeasured cells that seem to be only the host with a little of the guest weren't counted."], "on HSE06": ["Our DFT code then relaxed the perfect cell and four of the defect's structures in HSE06, on the same lattice. The perfect cell's atoms hardly moved. The valence-band top is the perfect cell's highest level, moved by HSE06's step from its k-point to the true top, and the gap of 1.1 eV is HSE06's by our DFT code.", "At each structure's end our DFT code searched for a lower electronic state, with the net spin free. The atoms were held in that search, so it can miss a state that is lower only once they have moved. For the states that count it found none more than 0.03 eV lower.", "At a charge of 0 the defect was also relaxed from the structure and spin that it has in DD-RSH-CAM, which gave no clearly lower state that it holds tightly.", "With r²SCAN, VASP also relaxed the states that are stable or nearly so in a larger supercell, of 128 atoms whose images lie 15.7 Å apart, and corrected them likewise. That changed their energies by +0.28 eV at +1, +0.17 eV at 0 and −0.01 eV at −1. In that cell they and the perfect crystal were last relaxed with four k-points in place of one, which by itself changed their energies by up to 0.16 eV. HSE06 wasn't run in that cell, and its energies at those charges are given the same changes. A still larger cell might move a level by up to as much again, either way. Any other charge takes the change of the nearest one that was repeated.", "As the Fermi level rises through the gap, the defect's charge goes from +1 to 0, then −1. (+1/0) lies 0.10 eV above the valence-band top and 1.00 eV below the conduction-band bottom. (0/−1) lies 0.44 eV above the valence-band top and 0.65 eV below the conduction-band bottom.", "Counting from the valence-band top, the study from r²SCAN's energies, in the same gap, has (+1/0) at 0.17 eV; (0/−1) at 0.44 eV.", "At a charge of 0, with one unpaired electron and 82% of the atoms' spin on one Nb, it has 4 Ge at 2.52 to 2.56 Å, where Si had 4 Ge at 2.40 Å.", "The defect's own relaxation in HSE06 gained 0.02 eV at +1, 0.04 eV at 0 and 0.00 eV at −1.", "At a charge of 0 the defect can capture an electron from the conduction-band bottom, which frees 0.65 eV. The atoms then move, by 1.5 amu^½ Å in mass-weighted distance, and give 0.09 eV to phonons. By the forces that set off that motion, the phonons' mean energy is 34 meV. Any error in HSE06's gap passes into these energies. This isn't the light of a transition within Nb's own d or f shells, which wasn't calculated. This hybrid's light, as it's calculated here, wasn't checked against measurement. In r²SCAN a larger supercell with four k-points makes the relaxation energy 80% lower. With those four the defect's level is a partly filled band, which can hide a real Jahn–Teller distortion, so that cell's value may itself be too low. Neither cell's value is known to be right. This capture's own is the first cell's, so it and the distance, Huang–Rhys factor, barrier and emission that go with it can't be trusted. The zero-phonon line doesn't depend on it.", "Where Nb has a partly filled d or f shell, its levels are less sure, since its starting structures and spins come from semilocal functionals, and a hybrid too can misplace such a shell.", "The level (+1/0) lies so near the valence-band top that the charge +1 may not be stable."], "on DD-RSH-CAM": ["Our DFT code then relaxed the perfect cell and four of the defect's structures in DD-RSH-CAM, on the same lattice. The perfect cell's atoms hardly moved. The valence-band top is the perfect cell's highest level, moved by DD-RSH-CAM's step from its k-point to the true top, and the gap of 1.0 eV is DD-RSH-CAM's by our DFT code. DD-RSH-CAM's share of exact exchange falls from 100% at short range to 8% at long range, which is the inverse of the crystal's electronic permittivity, and is half way between at 0.4 Å.", "At each structure's end our DFT code searched for a lower electronic state, with the net spin free. The atoms were held in that search, so it can miss a state that is lower only once they have moved. For the states that count it found none more than 0.03 eV lower.", "At a charge of 0 the defect was also relaxed from the structure and spin that it has in HSE06, which gave no clearly lower state that it holds tightly.", "With r²SCAN, VASP also relaxed the states that are stable or nearly so in a larger supercell, of 128 atoms whose images lie 15.7 Å apart, and corrected them likewise. That changed their energies by +0.28 eV at +1, +0.17 eV at 0 and −0.01 eV at −1. In that cell they and the perfect crystal were last relaxed with four k-points in place of one, which by itself changed their energies by up to 0.16 eV. DD-RSH-CAM wasn't run in that cell, and its energies at those charges are given the same changes. A still larger cell might move a level by up to as much again, either way. Any other charge takes the change of the nearest one that was repeated.", "As the Fermi level rises through the gap, the defect's charge goes from +1 to 0, then −1. (+1/0) lies 0.18 eV above the valence-band top and 0.82 eV below the conduction-band bottom. (0/−1) lies 0.38 eV above the valence-band top and 0.63 eV below the conduction-band bottom.", "Counting from the valence-band top, the study from r²SCAN's energies, in HSE06's gap of 1.1 eV, has (+1/0) at 0.17 eV; (0/−1) at 0.44 eV. That puts (+1/0) 0.92 eV and (0/−1) 0.66 eV below HSE06's conduction-band bottom.", "The defect's own relaxation in DD-RSH-CAM gained 0.02 eV at +1, 0.01 eV at 0 and 0.00 eV at −1.", "At a charge of 0 the defect can capture an electron from the conduction-band bottom, which frees 0.63 eV. The atoms then move, by 3.8 amu^½ Å in mass-weighted distance, and give 0.17 eV to phonons. By the forces that set off that motion, the phonons' mean energy is 23 meV. Any error in DD-RSH-CAM's gap passes into these energies. This isn't the light of a transition within Nb's own d or f shells, which wasn't calculated. This hybrid's light, as it's calculated here, wasn't checked against measurement. In r²SCAN a larger supercell with four k-points makes the relaxation energy 80% lower. With those four the defect's level is a partly filled band, which can hide a real Jahn–Teller distortion, so that cell's value may itself be too low. Neither cell's value is known to be right. This capture's own is the first cell's, so it and the distance, Huang–Rhys factor, barrier and emission that go with it can't be trusted. The zero-phonon line doesn't depend on it.", "Where Nb has a partly filled d or f shell, its levels are less sure, since its starting structures and spins come from semilocal functionals, and a hybrid too can misplace such a shell.", "The charge 0 is stable by only 0.10 eV, which is within this method's error, so it may not be stable at all."]}, "run_times": ["HSE06 single point, with a search for lower states, in our DFT code, 2 runs (54 atoms): 113 to 204 s each on 8 vCPUs (AMD EPYC, Intel Xeon).", "HSE06 relaxation, with a search for lower states, in our DFT code, 3 runs (54 atoms): 66 to 1,591 s each on 8 vCPUs (AMD EPYC, Intel Xeon).", "HSE06 band edges of the host in our DFT code (2 atoms): 5 s on 16 vCPUs (AMD EPYC).", "HSE06 relaxation, with a search for lower states, in our DFT code, 2 runs (54 atoms): 19 to 24 s each on one H200.", "DD-RSH-CAM single point, with a search for lower states, in our DFT code, 2 runs (54 atoms): 104 to 484 s each on 8 vCPUs (AMD EPYC, Intel Xeon).", "DD-RSH-CAM relaxation, with a search for lower states, in our DFT code, 3 runs (54 atoms): 64 to 729 s each on 8 vCPUs (AMD EPYC, Intel Xeon).", "DD-RSH-CAM band edges of the host in our DFT code (2 atoms): 7 s on 16 vCPUs (AMD EPYC).", "DD-RSH-CAM relaxation, with a search for lower states, in our DFT code, 2 runs (54 atoms): 22 to 36 s each on one H200.", "HSE06 single point of a reference in our DFT code, 2 runs (1 to 2 atoms): 7 to 20 s each on 8 vCPUs (AMD EPYC).", "r²SCAN single point, with a search for lower states, in our DFT code, 4 runs (54 atoms): 35 to 120 s each on 8 vCPUs (AMD EPYC, Intel Xeon).", "r²SCAN single point of a reference in our DFT code, 2 runs (1 to 2 atoms): 2 to 4 s each on 8 vCPUs (AMD EPYC).", "G₀W₀ of the host in our DFT code (2 atoms): 7 s on 16 vCPUs (AMD EPYC).", "G₀W₀ of a doped supercell in our DFT code (54 atoms): 45 s on 16 vCPUs (Intel Xeon)."]}